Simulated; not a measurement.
{"formula": "MnFe4Ru", "space_group": "F-43m", "property": "magnetic ground state among collinear orders", "method": {"name": "r²SCAN", "program": "dft", "known_error": "On metals of V to Ni other than oxides and halides in our tests, it told rightly whether a magnet has a net moment or is an antiferromagnet in 82 of 96, made strong magnets' net moments 14% too large on average, and gave moments to 13 of 22 that have no magnetic order. Its competing phases and elements may have used any of our builds. Put on one zero, their energies agreed within 0.13 meV per atom in nine of ten, but about one magnetic run in fifty ended in another state."}, "notes": ["The moments are spins alone, and a site's is that within a sphere whose radius is about 0.4 of its atom's shortest bond.", "Moments that are too large can reverse the polarisation's sign, as they do in iron.", "r²SCAN puts the magnetic metals Cr, Fe and Co too low in energy beside many of their compounds, so one that has been made can seem unstable, most of all where that element is among its competing phases.", "In our tests r²SCAN made most magnetic metals' net moments too large, a few by over half. A weak moment can be several times too large, and even a large one may not be real."], "caution": "Some of these results are doubtful; see the notes after them.", "values": {"magnetic_order": "ferrimagnetic", "kind_of_order_is_decided_in_this_method": false, "net_moment_μB_per_formula_unit": 7.32, "magnetisation_T": 1.12, "site_moments_μB": {"Mn": -4.0, "Fe": 2.69, "Ru": 0.88}, "spin_polarisation_at_fermi_level_percent": -59, "list_of_orders": [{"order": "parallel spins", "energy_meV_per_magnetic_atom": 0}, {"order": "the ground state's order (spins opposed in none of the Fe–Fe pairs at 2.37 Å, none at 2.40 Å and all of the Fe–Mn pairs at 2.80 Å)", "energy_meV_per_magnetic_atom": 2.4}, {"order": "spins opposed in none of the Fe–Fe pairs at 2.37 Å, half at 2.40 Å and 1/4 of the Fe–Mn pairs at 2.80 Å", "energy_meV_per_magnetic_atom": 82}]}, "structure": {"cell": {"a": 6.731}, "sites": [["Mn", "4a", 0, 0, 0], ["Fe", "16e", 0.6241, 0.6241, 0.6241], ["Ru", "4c", 0.25, 0.25, 0.25]], "relaxed_in": "r²SCAN", "starting_structure": "a calculated one from the Alexandria database"}, "ground_state": {"method": "r²SCAN", "program": "dft", "energy_above_hull_meV_per_atom": 151}, "notes_on_the_results": {"notes": ["By their coarse meshes of k-points, the list's energies can be several meV off.", "The polarisation is averaged over about 0.1 eV, and is negative since it favours the minority spin.", "The magnetic order is undecided, since the lowest states are too close to rank with confidence. One of them has a net moment of 15.5 μB per formula unit, and the values are for another. Spins are parallel out to 2.40 Å, and opposed in all of the Fe–Mn pairs at 2.79 Å.", "This is the lowest state found from 12 collinear starts. The list's distances and energies, per Mn or Fe atom, are from rougher runs with fewer k-points, on the structure relaxed from parallel spins. With the two compared states relaxed and with the full k-points, this state lies 3.4 meV per Mn or Fe atom below parallel spins. The list leaves out further states, from +105 up.", "The ground state leaves out spin–orbit coupling, which is strong on Ru, and can change or remove the moments, and with them the order and any gap."]}}